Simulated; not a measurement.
{"formula": "Mn3Ge5Br16", "space_group": "Cm", "property": "magnetic ordering temperature, exchange couplings and magnons", "method": {"name": "r²SCAN+U+rVV10 (U = 1.7 eV on Mn) fit to collinear orders' energies, with a classical Monte Carlo", "program": "The DFT code and UppASD 6.0.2", "known_error": "On oxides and fluorides with a U it was mostly too low, and came within a quarter of the measured ordering temperature for 7 of 9 in our first test but only 1 of 11 in a second, where it gave 0.1 to 2 times the measured one, and it was far too high for a ferromagnetic iodide."}, "notes": ["These values belong to the calculated collinear order, which may well not be the real one, and another order would have others.", "The couplings are from the energies of collinear orders, with the relaxed crystal held. 20 runs were made, in cells of up to 48 atoms. The k-meshes have 8 to 18 points.", "The Curie–Weiss temperature is much rougher than an ordering temperature, and can have the wrong sign where couplings compete.", "With the same couplings, quantum spins S would have mean-field and Curie–Weiss temperatures (S + 1)/S times as large as these classical ones.", "With a U the couplings and magnons may still be too strong. Classical spins order too low, which can hide that in the temperature.", "An element's sites are numbered as they come in the structure.", "The remaining notes are on the crystal's structure and ground state.", "In our tests on five chlorides and bromides, the gap in r²SCAN with a U was up to 1.5 eV too narrow.", "r²SCAN+U+rVV10 can choose the wrong magnetic order, or give one to a crystal that really has none."], "caution": "Some of these results are doubtful; see the notes after them.", "values": {"curie_temperature_K": null}, "structure": {"cell": {"a": 13.809, "b": 7.889, "c": 12.843, "beta": 90.37}, "sites": [["Mn", "2a", 0, 0, 0], ["Mn", "4b", 0.0791, 0.2509, 0.5039], ["Ge", "2a", 0.3219, 0, 0.5084], ["Ge", "2a", 0.4974, 0, 0.2583], ["Ge", "2a", 0.839, 0, 0.756], ["Ge", "4b", 0.2462, 0.2467, 0.0055], ["Br", "2a", 0.1602, 0, 0.3849], ["Br", "2a", 0.1613, 0, 0.8792], ["Br", "2a", 0.3266, 0, 0.1302], ["Br", "2a", 0.5051, 0, 0.6215], ["Br", "2a", 0.6584, 0, 0.3818], ["Br", "2a", 0.6717, 0, 0.8693], ["Br", "2a", 0.8425, 0, 0.1232], ["Br", "2a", 1.0029, 0, 0.6151], ["Br", "4b", 0.0855, 0.2411, 0.1155], ["Br", "4b", 0.2415, 0.2408, 0.6199], ["Br", "4b", 0.4223, 0.2633, 0.8707], ["Br", "4b", 0.4261, 0.2493, 0.3714]], "relaxed_in": "r²SCAN+U+rVV10 (U = 1.7 eV on Mn)", "starting_structure": "a calculated one from the Alexandria database"}, "ground_state": {"method": "r²SCAN+U+rVV10", "program": "dft", "energy_above_hull_meV_per_atom": 21, "magnetic_order": "ferrimagnetic", "kind_of_order_is_decided_in_this_method": false}, "notes_on_the_results": {"notes": ["The fit is too poor for any of the figures below to be given as a value. Such a misfit comes from couplings of more than two spins, from orbitals that are filled differently in different orders, or from longer couplings than could be fitted.", "They are fitted to E = −Σ J e·e over pairs of unit vectors, so a positive J favours parallel spins. There are 7 couplings, out to 7.9 Å, which take in those of longer bonds. Of the couplings, 2 are too small to tell from none, and taken as none. The fit misses the energies by 0.15 meV per spin, where those energies span 1.3 meV per spin. The spins are Mn1 5.0 and Mn2 5.0 μB, by the orders' net moments.", "The chief couplings in meV, each with the first atom's number of such neighbours and how their spins lie: Mn2–Mn2 +0.59 (1 at 3.93 Å, parallel), +0.81 (1 at 3.96 Å, parallel), −0.32 (2 at 7.89 Å, parallel); Mn1–Mn2 −0.23 (2 at 6.77 Å, opposed), −0.17 (2 at 6.85 Å, opposed).", "All of one atom's couplings add up to: Mn1 +0.80, Mn2 +1.16 meV. In such a sum each counts as positive where it favours this order. In the model, parallel spins lie 0.53 meV per spin above this order, with the structure held.", "Cooled in UppASD, the model ends in a spiral or canted state, 0.08 meV per spin below this order. That gain is 13.1% of the cooled state's energy. In that state the Mn2–Mn2 pairs at 3.93 Å that are parallel in this order have a mean cosine of +0.21, and the Mn2–Mn2 pairs at 7.89 Å that are parallel in this order have a mean cosine of −0.38. The gain is under twice what the fit misses its own energies by, so it doesn't show which state is really lower.", "In a classical Monte Carlo (UppASD) the cooled state orders at 1.1 K, against 4.9 K in mean field. That state isn't the collinear order that was calculated. In one direction its order has next to no stiffness, since its layers or chains are hardly coupled or since couplings cancel, and a lone layer or chain of such spins never quite orders. So the Monte Carlo's figure is only an estimate: the temperature at which the order spreads across the finite sample that was simulated, or across one of its layers. Whether and where the real crystal orders would depend on its anisotropy and on quantum fluctuations, which are left out. The Curie–Weiss temperature is −0.10 K for these classical spins. In a ferrimagnet the Curie–Weiss temperature describes only the susceptibility far above the transition, and says little about the transition itself.", "The remaining notes are on the crystal's structure and ground state.", "The crystal's strongest bonds, judged by their lengths, formed layers before its relaxation, and now form a three-dimensional network.", "The magnetic order is undecided, since the lowest states are too close to rank with confidence."]}, "run_times": {"this_property": ["r²SCAN+U+rVV10 single point, 20 runs (spin-polarised): from 19 s (24 atoms, 18 k-points) to 1.9 min (48 atoms, 12 k-points) on 16 vCPUs (Intel Xeon), summing to 16 min.", "UppASD, classical Heisenberg Monte Carlo temperature scan with the model's ground state (3 spins and 8 couplings per cell, supercells of some thousands of spins): 78 s on 16 vCPUs (AMD EPYC).", "Together these used 4.5 vCPU-hours."]}}